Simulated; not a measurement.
{"material": "SnS on CdPSe₃", "family": "stacked monolayers of unlike semiconductors", "design": {"first": "CdPSe3", "second": "SnS"}, "what": "The band offsets of one monolayer on another. The barrier for an electron is the second sheet's conduction edge less the first's, and for a hole the first's valence edge less the second's. Where a sheet's two faces are of different elements, the one named last faces the other sheet. A polar sheet's free structure may be given either way up. No sheet's stability was tested. Structures are Cartesian, in Å.", "method": "The programs are VASP 6.6.1 (our patched build r9) and our DFT code, both without spin polarisation. Each free sheet is relaxed in r²SCAN+rVV10 in VASP, within its structure type, after a rough relaxation in PBEsol. Its band edges against the vacuum are from HSE06 in VASP, plus a shift by spin–orbit coupling. Its r²SCAN edges, which are given for comparison, are also VASP's, without the coupling. For CdPSe₃, the spin–orbit shift is from r²SCAN in VASP. For SnS, the spin–orbit shift is from r²SCAN in VASP. A slightly strained common cell gives the spacing, the binding and the dipole that joining makes, which is added to the offsets. The stack is relaxed in r²SCAN+rVV10 in VASP, with no dipole correction, and then in our DFT code, with a dipole correction, to forces of 0.03 eV/Å. Its binding and dipole are from single points in r²SCAN+rVV10 in our DFT code, with a dipole correction and without spin–orbit coupling. The common cell stands for a twisted or incommensurate stack, on which the spacing and binding depend. The sheets' mixing of states and screening of each other are left out, as are excitons, and an alloy is one ordered cell. The check against measurements used only VASP, with spin–orbit shifts from r²SCAN, so the steps in our DFT code are untested against measurement.", "check_against_measurements": {"summary": "No barrier for electrons was scored against a measurement in this family. Five between dichalcogenides of Mo, W or Pt were missed by 0.07 eV on average (Baranowski 2017, Li 2021, Catanzaro 2023, Zhao 2024, Zhang 2025). The one that was found for another sheet, from MoS₂ into BN, is converted from two measurements for holes that disagree (Xing 2020, Huberich 2026), and the calculation is 1.3 eV under their mean. The barrier for holes failed its check, mostly through doubtful measurements that it missed by up to 2.8 eV, as from WSe₂ into SnS₂ (Zribi 2019). It was 0.4 to 0.5 eV too small into BN from three dichalcogenides (Ulstrup 2019, Sushko 2020, Magorrian 2022), and 0.4 too large from MoSe₂ into PbI₂ (Xiao 2020). From WS₂ into GaS it is 0.97 eV, against 0.58 for stoichiometric GaS and 0.92 for a sulphur-poor film (Lu 2021). The least change below is a guess from those misses. No binding energy was checked.", "properties": {"barrier for electrons": {"bar": "unchecked", "least_change_taken_as_resolved": "0.6 eV"}}, "failed": {"barrier for holes": "an error in a change of 1.12 eV, against a bar of 0.35 and 1.07 for predicting no change, mostly through three doubtful measurements among nine"}}, "first": {"name": "CdPSe3", "formula": "CdPSe3", "structure_type": "a honeycomb of cations around pairs of P, like FePS₃", "edges_against_the_facing_vacuum_eV": {"r2SCAN": {"valence": -5.884, "conduction": -4.01}, "HSE06": {"valence": -6.225, "conduction": -3.851}, "HSE06_with_spin_orbit_shift": {"valence": -6.217, "conduction": -3.848}}, "edges_in_this_cell's_zone": ["K", "Γ"], "gap_eV": 2.368, "least_direct_gap_eV": 2.608, "vacuum_rise_from_far_to_facing_side_eV": 0.0, "before_relaxing": {"symbols": ["Cd", "Cd", "Se", "Se", "Se", "Se", "Se", "Se", "P", "P"], "cell": [[6.65399, 0.0, 0.0], [-3.326995, 5.762524, 0.0], [0.0, 0.0, 17.541777]], "positions": [[0.0, 0.0, 8.876897], [3.326995, 1.920841, 8.66488], [-1.003358, 1.968342, 7.0], [1.120682, 2.036079, 10.541777], [-1.120682, 5.647286, 7.0], [-2.124039, 3.773946, 10.541777], [1.003358, 5.715023, 10.541777], [2.124039, 3.90942, 7.0], [0.0, 3.841683, 7.637101], [0.0, 3.841683, 9.904676]]}, "relaxed": {"symbols": ["Cd", "Cd", "Se", "Se", "Se", "Se", "Se", "Se", "P", "P"], "cell": [[6.523914, 1e-06, 0.0], [-3.261958, 5.649875, 0.0], [0.0, 0.0, 17.546954]], "positions": [[0.0, 0.0, 8.832811], [3.261957, 1.883292, 8.714143], [-1.013118, 1.935481, 7.0], [1.079222, 1.973647, 10.546954], [-1.079223, 5.559521, 7.0], [-2.09234, 3.728418, 10.546954], [1.013117, 5.597686, 10.546954], [2.09234, 3.804749, 7.0], [-0.0, 3.766584, 7.644017], [-0.0, 3.766584, 9.902937]]}}, "second": {"name": "SnS", "formula": "SnS", "structure_type": "puckered, like black phosphorus", "edges_against_the_facing_vacuum_eV": {"r2SCAN": {"valence": -4.925, "conduction": -3.03}, "HSE06": {"valence": -5.128, "conduction": -2.912}, "HSE06_with_spin_orbit_shift": {"valence": -5.123, "conduction": -2.997}}, "edges_in_this_cell's_zone": ["0.56 Å⁻¹ from Γ", "0.66 Å⁻¹ from Γ"], "gap_eV": 2.126, "least_direct_gap_eV": 2.324, "vacuum_rise_from_far_to_facing_side_eV": -0.0, "before_relaxing": {"symbols": ["Sn", "S", "Sn", "S"], "cell": [[4.026, 0.0, 0.0], [0.0, 4.4408, 0.0], [0.0, 0.0, 16.5864]], "positions": [[0.0, 0.177632, 9.5864], [2.013, 2.042768, 9.5864], [2.013, 2.398032, 7.0], [0.0, -0.177632, 7.0]]}, "relaxed": {"symbols": ["Sn", "S", "Sn", "S"], "cell": [[3.966142, 0.0, 0.0], [0.0, 4.347258, 0.0], [0.0, 0.0, 16.953471]], "positions": [[0.0, 0.215361, 9.953471], [1.983071, 1.958268, 9.53263], [1.983071, 2.38899, 7.0], [0.0, 4.131897, 7.420841]]}}, "alignment": "type II, with electrons in CdPSe₃ and holes in SnS, 1.27 eV apart", "barriers_from_first_into_second_eV": {"electron": 0.857, "hole": -1.099}, "stack": {"principal_strains": [[0.0268, -0.0002], [0.0002, -0.0248]], "spacing_A": 3.313, "rigid_binding_meV_per_A2": 16.27, "rise_of_second_sheet_by_the_dipole_eV": 0.006, "before_relaxing": {"symbols": ["Cd", "Cd", "Se", "Se", "Se", "Se", "Se", "Se", "P", "P", "Cd", "Cd", "Se", "Se", "Se", "Se", "Se", "Se", "P", "P", "Cd", "Cd", "Se", "Se", "Se", "Se", "Se", "Se", "P", "P", "Cd", "Cd", "Se", "Se", "Se", "Se", "Se", "Se", "P", "P", "Sn", "S", "Sn", "S", "Sn", "S", "Sn", "S", "Sn", "S", "Sn", "S", "Sn", "S", "Sn", "S", "Sn", "S", "Sn", "S", "Sn", "S", "Sn", "S", "Sn", "S", "Sn", "S", "Sn", "S", "Sn", "S", "Sn", "S", "Sn", "S"], "cell": [[11.60295, 0.0, 0.0], [-0.0, 13.044801, 0.0], [0.0, 0.0, 24.316425]], "positions": [[5.801475, 9.783601, 8.832811], [3.867649, 6.522401, 8.714143], [7.69611, 8.614255, 7.0], [5.855065, 7.535283, 10.546954], [9.615535, 5.509517, 7.0], [9.576345, 7.601372, 10.546954], [7.774489, 4.430546, 10.546954], [5.894253, 5.443429, 7.0], [7.7353, 6.5224, 7.644017], [7.7353, 6.5224, 9.902937], [-0.0, 6.522401, 8.832811], [9.669125, 3.2612, 8.714143], [1.894635, 5.353055, 7.0], [0.05359, 4.274083, 10.546954], [3.81406, 2.248317, 7.0], [3.77487, 4.340172, 10.546954], [1.973014, 1.169346, 10.546954], [0.092778, 2.182228, 7.0], [1.933825, 3.2612, 7.644017], [1.933825, 3.2612, 9.902937], [5.801475, 3.2612, 8.832811], [3.86765, 0.0, 8.714143], [7.69611, 2.091855, 7.0], [5.855065, 1.012883, 10.546954], [9.615535, 12.031918, 7.0], [9.576345, 1.078971, 10.546954], [7.774489, 10.952947, 10.546954], [5.894253, 11.96583, 7.0], [7.7353, -1e-06, 7.644017], [7.7353, -1e-06, 9.902937], [0.0, 0.0, 8.832811], [9.669124, 9.783601, 8.714143], [1.894635, 11.875456, 7.0], [0.05359, 10.796484, 10.546954], [3.81406, 8.770718, 7.0], [3.77487, 10.862573, 10.546954], [1.973014, 7.691747, 10.546954], [0.092778, 8.704629, 7.0], [1.933824, 9.7836, 7.644017], [1.933824, 9.7836, 9.902937], [0.31, 0.385411, 14.362954], [2.243825, 2.128723, 14.783795], [2.243825, 2.559545, 17.316425], [0.31, 4.302856, 16.895584], [0.31, 4.733678, 14.362954], [2.243825, 6.47699, 14.783795], [2.243825, 6.907812, 17.316425], [0.31, 8.651123, 16.895584], [0.31, 9.081945, 14.362954], [2.243825, 10.825257, 14.783795], [2.243825, 11.256079, 17.316425], [0.31, 12.999391, 16.895584], [4.17765, 0.385411, 14.362954], [6.111475, 2.128723, 14.783795], [6.111475, 2.559545, 17.316425], [4.17765, 4.302856, 16.895584], [4.17765, 4.733678, 14.362954], [6.111475, 6.47699, 14.783795], [6.111475, 6.907812, 17.316425], [4.17765, 8.651123, 16.895584], [4.17765, 9.081945, 14.362954], [6.111475, 10.825257, 14.783795], [6.111475, 11.256079, 17.316425], [4.17765, 12.999391, 16.895584], [8.0453, 0.385411, 14.362954], [9.979125, 2.128723, 14.783795], [9.979125, 2.559545, 17.316425], [8.0453, 4.302856, 16.895584], [8.0453, 4.733678, 14.362954], [9.979125, 6.47699, 14.783795], [9.979125, 6.907812, 17.316425], [8.0453, 8.651123, 16.895584], [8.0453, 9.081945, 14.362954], [9.979125, 10.825257, 14.783795], [9.979125, 11.256079, 17.316425], [8.0453, 12.999391, 16.895584]]}, "relaxed": {"symbols": ["Cd", "Cd", "Se", "Se", "Se", "Se", "Se", "Se", "P", "P", "Cd", "Cd", "Se", "Se", "Se", "Se", "Se", "Se", "P", "P", "Cd", "Cd", "Se", "Se", "Se", "Se", "Se", "Se", "P", "P", "Cd", "Cd", "Se", "Se", "Se", "Se", "Se", "Se", "P", "P", "Sn", "S", "Sn", "S", "Sn", "S", "Sn", "S", "Sn", "S", "Sn", "S", "Sn", "S", "Sn", "S", "Sn", "S", "Sn", "S", "Sn", "S", "Sn", "S", "Sn", "S", "Sn", "S", "Sn", "S", "Sn", "S", "Sn", "S", "Sn", "S"], "cell": [[11.60295, 0.0, 0.0], [0.0, 13.044801, 0.0], [0.0, 0.0, 23.954145]], "positions": [[5.929215, 9.345617, 8.935326], [3.973381, 6.084151, 8.932386], [7.860805, 8.210905, 7.178418], [6.028674, 7.093658, 10.682112], [9.703705, 5.090255, 7.117559], [9.693808, 7.093736, 10.681901], [7.863769, 3.929737, 10.571036], [6.021155, 5.090265, 7.117387], [7.862252, 6.100564, 7.767332], [7.861281, 6.056628, 10.021544], [0.148688, 6.087084, 8.934701], [9.787719, 2.82312, 8.776434], [2.059475, 4.967369, 7.111103], [0.227949, 3.806994, 10.577219], [3.898466, 1.823463, 6.998799], [3.892207, 3.810761, 10.579924], [2.06406, 0.685104, 10.492178], [0.226533, 1.82088, 6.998041], [2.061815, 2.844756, 7.655361], [2.061507, 2.791042, 9.907988], [5.93737, 2.824602, 8.779551], [4.005464, 12.64124, 8.718144], [7.861392, 1.642457, 7.016538], [6.016596, 0.622553, 10.541457], [9.687617, 11.524883, 7.075941], [9.719806, 0.618516, 10.538017], [7.864145, 10.552119, 10.646737], [6.040918, 11.525396, 7.07732], [7.864867, 12.596787, 7.681005], [7.86668, 12.634731, 9.930331], [0.124832, -0.407575, 8.715338], [9.794239, 9.343722, 8.928967], [2.06596, 11.409461, 7.022322], [0.22844, 10.490058, 10.571896], [3.903794, 8.285496, 7.166584], [3.889297, 10.494325, 10.572114], [2.060541, 7.321745, 10.706444], [0.223249, 8.284163, 7.164735], [2.062662, 9.341361, 7.745615], [2.06045, 9.405898, 9.998207], [0.15238, 0.896296, 13.784164], [2.100059, 2.663911, 14.213363], [2.100511, 2.97584, 16.800855], [0.168387, 4.763615, 16.490856], [0.150646, 5.252215, 13.975585], [2.101463, 6.977917, 14.457581], [2.101959, 7.399867, 16.993252], [0.178165, 9.160542, 16.532884], [0.168529, 9.450904, 13.94232], [2.104252, 11.257684, 14.227973], [2.102344, 11.736215, 16.760927], [0.168023, 13.493445, 16.311339], [4.048232, 0.899433, 13.783177], [5.977994, 2.671154, 14.254605], [5.963757, 2.976566, 16.838374], [4.034707, 4.762069, 16.490716], [4.053215, 5.252564, 13.975727], [5.976151, 6.999101, 14.488301], [5.970841, 7.425217, 17.010712], [4.027823, 9.158589, 16.533253], [4.036828, 9.447497, 13.941694], [5.966466, 11.253635, 14.237882], [5.960082, 11.729237, 16.774449], [4.033336, 13.498587, 16.311765], [7.899836, 0.879063, 13.83537], [9.825231, 2.665965, 14.251736], [9.842767, 2.975305, 16.83581], [7.903869, 4.75847, 16.539177], [7.905336, 5.240773, 14.022517], [9.833922, 7.003351, 14.48468], [9.837815, 7.426206, 17.008208], [7.902404, 9.172928, 16.517523], [7.903007, 9.462592, 13.923409], [9.836202, 11.254108, 14.234882], [9.843681, 11.726894, 16.772523], [7.901734, 13.491463, 16.366725]]}}, "run_times": ["relaxation in r²SCAN+rVV10, in our DFT code (76 atoms): 107 s on 16 vCPUs (AMD EPYC).", "single point in r²SCAN+rVV10, in our DFT code (76 atoms): 120 s on 16 vCPUs (Intel Xeon).", "single point in r²SCAN+rVV10, in our DFT code, 2 runs (36 to 40 atoms): 33 to 38 s each on 8 vCPUs (AMD EPYC, Intel Xeon)."]}